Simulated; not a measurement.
{"formula": "PtO2", "space_group": "Cmce", "property": "band gap", "method": {"name": "HSE06, without phonons or spin–orbit coupling, but for the values that name the coupling", "program": "dft", "known_error": "We have no test on such crystals, and in our tests on nine compounds of Pd, Pt or Ir without moments, none an oxide, fluoride or chloride, HSE06 missed the measured gap by 0.3 eV on average, either way."}, "notes": ["If this gap lies between the filled and the empty d levels of Pt, excitations within that shell can absorb light far below it.", "HSE06's band edges were sought on its k-mesh, at points where the ground state's bands lie at or near their edges, and where its own levels pointed to a narrower gap. So a place that symmetry doesn't fix is usually taken from those bands, and is only rough.", "The change that spin–orbit coupling makes to the gap is from HSE06 made self-consistent with it.", "Coordinates of k are in the reciprocal axes of the conventional cell."], "caution": "The crystal's structure or ground state is in some doubt; see the notes after the results.", "values": {"band_gap_eV": 3.1, "gap_type": "indirect", "valence_top_at": "near k = (0, 0.25, 0.33)", "conduction_bottom_at": "near k = (0.35, 0.34, 0)", "least_direct_gap_eV": 3.47, "least_direct_gap_at": "near k = (0, 0.52, 0)", "band_gap_with_spin_orbit_eV": 3.15, "least_direct_gap_with_spin_orbit_eV": 3.47}, "measured": ["Measured on PtO2 (P-3m1): band gap 1.8 eV (nanostructure, quoted from Jin et al.).", "Measured on PtO2 (P-3m1): band gap 1.3 eV (film, optical)."], "structure": {"cell": {"a": 3.129, "b": 5.376, "c": 8.458}, "sites": [["Pt", "4a", 0, 0, 0], ["O", "8f", 0, 0.1656, 0.3895]], "relaxed_in": "r²SCAN+rVV10", "starting_structure": "a calculated one from the Alexandria database"}, "ground_state": {"method": "r²SCAN+rVV10", "program": "dft", "energy_above_hull_meV_per_atom": 83, "band_gap_eV": 1.76, "band_gap_with_spin_orbit_eV": 1.78, "magnetic_order": "none"}, "notes_on_the_results": {"notes": ["The remaining notes are on the crystal's structure and ground state.", "The crystal's relaxation moved far from the starting structure.", "The crystal's relaxation began in space group C2/c with 6 atoms in the primitive cell, and ended within 0.03 Å of the higher symmetry of space group Cmce.", "The crystal lies 83 meV per atom above another structure of this formula, a measured one (COD 1530633) in space group Pnnm."]}, "run_times": {"this_property": ["HSE06 single point with band energies, 2 runs (6 atoms): 8 s (42 k-points, bands at 4 k-points) and 11 s (192 k-points, bands at 10 k-points) on 16 vCPUs (AMD EPYC).", "HSE06+SOC single point with band energies (6 atoms, 42 k-points, bands at 4 k-points): 17 s on 16 vCPUs (AMD EPYC).", "Together these used 9.6 vCPU-minutes."]}}